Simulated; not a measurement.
{"formula": "YHfCo2", "space_group": "P4/mmm", "property": "magnetic moments under pressure", "method": {"name": "r²SCAN, from cells of slightly less and more volume with the shape and atoms relaxed, at 0 K", "program": "dft", "known_error": "In our tests of r²SCAN on three strongly magnetic metals, the net moment's fall with pressure was within 12% of the measured one in two of them, but three times too small in YFe₂, and in 29 crystals whose d ln m/d ln V was 1 or more, another meta-GGA found no magnetic order in half, and typically differed by a factor of two in the rest."}, "notes": ["The values leave out spin–orbit coupling.", "The remaining notes are on the crystal's structure and ground state.", "r²SCAN puts the magnetic metals Cr, Fe and Co too low in energy beside many of their compounds, so one that has been made can seem unstable, most of all where that element is among its competing phases.", "r²SCAN can give a metal moments that are too large, or that the real one lacks, and can choose the wrong order."], "caution": "The crystal's structure or ground state is in some doubt; see the notes after the results.", "values": {"log_moment_slope_with_log_volume": 1.52, "hydrostatic_bulk_modulus_GPa": 111}, "structure": {"cell": {"a": 3.246, "c": 6.622}, "sites": [["Y", "1a", 0, 0, 0], ["Hf", "1b", 0, 0, 0.5], ["Co", "2h", 0.5, 0.5, 0.2799]], "relaxed_in": "r²SCAN", "starting_structure": "a calculated one from the Alexandria database"}, "ground_state": {"method": "r²SCAN", "program": "dft", "energy_above_hull_meV_per_atom": 11, "magnetic_order": "ferromagnetic", "kind_of_order_is_decided_in_this_method": false}, "notes_on_the_results": {"notes": ["With 2% less and more volume (steps of 0.02 in ln V), and the shape and atoms relaxed, in the same magnetic order, the pressure changes by +2.32 and −2.13 GPa, which is a bulk modulus of 111 GPa. Each 1% of volume changes a by 0.34% and c by 0.33%.", "The integral of the spin density's size, which is 0.99 μB per atom, changes by −3.03% when squeezed and by +3.06% when stretched, so d ln m/d ln V is 1.52. The net moment changes by +0.002 and −0.003 μB per formula unit.", "The remaining notes are on the crystal's structure and ground state.", "The magnetic order is undecided, since the lowest states are too close to rank with confidence."]}, "run_times": {"this_property": ["r²SCAN relaxation in a fixed cell, 5 runs (4 atoms, 2,800 k-points, spin-polarised): from 14 s (1 step) to 47 s (3 steps) on 16 vCPUs (Intel Xeon), summing to 2.2 min."]}}